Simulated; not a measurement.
{"formula": "YBiCu2O2S2", "space_group": "P4mm", "property": "surface energy and band edges", "of": {"face": "(1 0 0)", "terminations": ["BiCuOS, with YCuOS at 1.91 Å beneath it as cut", "YCuOS, with BiCuOS at 1.91 Å beneath it as cut"]}, "method": {"name": "r²SCAN on a slab, with HSE06 for the band edges that are marked so", "program": "dft", "known_error": "In our tests on ten faces, ionisation energies were on average 0.4 eV off in HSE06 and 0.8 in r²SCAN, and up to 1.1 and 1.7 too low (MgO), and seven faces' affinities 0.3 and 0.4 eV off on average, and up to 0.9 and 1.2; the surface energy is untested."}, "notes": ["The cut breaks 6.1 Cu–S (2.36 to 2.42 Å), 6.1 Y–S (3.07 Å), 3.1 Bi–O (2.27 Å) and 3.1 Y–O (2.26 Å) bonds per nm², besides 6.1 Bi–S (3.23 Å) and 6.1 Cu–Cu (2.71 Å) contacts, for the two new faces together.", "The slab's two sides differ, so its energy and stress are their means, and any pair of numbers is in the order of the terminations.", "The slab is bare and stoichiometric. A learned potential (PET-OMat) chose its cut and starting positions, from which r²SCAN relaxed it, with its middle held. A reconstruction may have been missed.", "The remaining notes are on the crystal's structure and ground state.", "r²SCAN binds monovalent Cu in oxides too weakly against divalent Cu and the metal, by about 0.1 eV for each Cu atom in our test against measurement. So it makes Cu₂O unstable against CuO and Cu, though the real one is stable.", "r²SCAN puts Cu's and Ag's filled d levels too high, so such a compound's gap is typically 0.6 to 1.1 eV too narrow, and can close.", "With spin–orbit coupling a gap in r²SCAN is usually too narrow, so it needn't be nearer the real one than the gap without."], "values": {"mean_surface_energy_J_per_m2": 0.76, "ionisation_energy_eV": [4.58, 4.58], "electron_affinity_eV": [3.48, 3.49], "ionisation_energy_hse06_eV": [5.06, 5.16], "electron_affinity_hse06_eV": [3.3, 3.4], "mean_tensile_surface_stress_averaged_over_directions_N_per_m": -0.7, "outer_atoms_move_out_from_slab_middle_A": [{"Bi": -0.12, "Cu": -0.48, "O": 0.09, "S": -0.09}, {"Y": -0.25, "Cu": -0.52, "O": 0.09, "S": 0.41}]}, "structure": {"cell": {"a": 3.826, "c": 8.506}, "sites": [["Y", "1a", 0, 0, 0], ["Bi", "1b", 0.5, 0.5, 0.285], ["Cu", "2c", 0.5, 0, 0.6555], ["O", "2c", 0.5, 0, 0.1411], ["S", "1a", 0, 0, 0.4923], ["S", "1b", 0.5, 0.5, 0.8301]], "relaxed_in": "r²SCAN", "starting_structure": "a calculated one from the Open Quantum Materials Database", "slab": {"atoms": 40, "thickness_A": 19.1, "surface_cell": {"a": 3.83, "b": 8.51, "gamma": 90.0}}}, "ground_state": {"method": "r²SCAN", "program": "dft", "energy_above_hull_meV_per_atom": 25, "magnetic_order": "none"}, "notes_on_the_results": {"notes": ["The values leave out spin–orbit coupling, which takes the crystal's gap from 1.10 to 0.84 eV, and can move both band edges."]}, "run_times": {"this_property": ["The learned potential PET-OMat, first guess at the structure, which DFT may not use (8 atoms): 11 s on 4 vCPUs (AMD EPYC).", "The learned potential PET-OMat, screening and relaxations of candidate slabs, 5 runs (at most 128 atoms): from 33 s (1 face) to 6.3 min (13 faces) on 16 vCPUs, summing to 11 min.", "r²SCAN single point, 24 runs: from 19 s (16 atoms, 800 k-points) to 8.5 min (64 atoms, 60 k-points, cell with vacuum) on 16 vCPUs (Intel Xeon), summing to 47 min.", "r²SCAN single point, 16 runs: from 11 s (8 atoms, 126 k-points) to 2.3 min (8 atoms, 1,725 k-points) on 4 vCPUs (Intel Xeon), summing to 13 min.", "r²SCAN relaxation in a fixed cell, 9 runs (cell with vacuum): from 13 s (24 atoms, 10 k-points, 5 steps) to 11 min (128 atoms, 6 k-points, 12 steps) on 16 vCPUs (Intel Xeon), summing to 23 min.", "r²SCAN single point with band energies, 4 runs (cell with vacuum): from 1.9 min (40 atoms, 32 k-points, bands at 26 k-points) to 9.6 min (128 atoms, 8 k-points, bands at 14 k-points) on 16 vCPUs (Intel Xeon), summing to 21 min.", "r²SCAN single point with band energies, 2 runs (8 atoms, bands at 1 k-point): 10 s (128 k-points) and 10 s (64 k-points) on 4 vCPUs (Intel Xeon).", "HSE06 single point with band energies (8 atoms, 128 k-points, bands at 1 k-point): 19 s on 16 vCPUs (AMD EPYC).", "HSE06 single point, 3 runs (cell with vacuum): from 58 s (24 atoms, 10 k-points) to 9.7 min (40 atoms, 12 k-points) on 16 vCPUs (Intel Xeon), summing to 12 min.", "Together these used 31 vCPU-hours.", "These runs were for 8 cuts of its faces together."]}}